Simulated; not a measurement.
{"formula": "Rb3LiU3S8", "space_group": "R-3m", "property": "magnetic ground state among collinear orders", "method": {"name": "r²SCAN+rVV10", "program": "dft", "known_error": "On compounds of Ce, Yb and the actinides in our tests, it told rightly whether a magnet has a net moment or is an antiferromagnet in 29 of 41, and gave moments to 30 of 43 that have no magnetic order. Its competing phases and elements may have used any of our builds. Put on one zero, their energies agreed within 0.13 meV per atom in nine of ten, but about one magnetic run in fifty ended in another state."}, "notes": ["The moments are spins alone, and a site's is that within a sphere whose radius is about 0.4 of its atom's shortest bond.", "A label such as S1 counts that element's sites, in the structure's order.", "The values with spin–orbit coupling rest on a further run, with no atom moved and the spins started along c. All the others leave it out. A small change in an actinide's spin doesn't show that the coupling matters little.", "A partly filled 5f shell has several states in r²SCAN, and a calculation can end in one that is up to 0.1 eV per atom above the lowest, with another gap and another ranking of the magnetic orders.", "The moments on uranium are the spins alone, without the orbital moment, which opposes the spin and is usually as large or larger. The real moments on uranium, and their order, may be quite different, or they may vanish.", "r²SCAN puts the filled 5f levels of uranium too high and the empty ones too low, so the real gap may be much wider than r²SCAN's."], "caution": "Some of these results are doubtful; see the notes after them.", "values": {"magnetic_order": "ferromagnetic", "kind_of_order_is_decided_in_this_method": false, "net_moment_μB_per_formula_unit": 6.0, "magnetisation_T": 0.16, "site_moments_μB": {"U": 1.91, "S1": -0.04, "S2": -0.07}, "with_spin_orbit": {"sizes_of_spin_moments_μB": {"U": 1.78}, "net_spin_moment_μB_per_formula_unit": 5.67}, "without_it_on_the_same_k_points": {"sizes_of_spin_moments_μB": {"U": 1.91}, "net_spin_moment_μB_per_formula_unit": 6.0}}, "structure": {"cell": {"a": 8.057, "c": 22.827}, "sites": [["Rb", "9d", 0.5, 0, 0.5], ["Li", "3a", 0, 0, 0], ["U", "9e", 0.5, 0, 0], ["S", "6c", 0, 0, 0.268], ["S", "18h", 0.1604, 0.8396, 0.6045]], "relaxed_in": "r²SCAN+rVV10", "starting_structure": "a calculated one from the Alexandria database"}, "ground_state": {"method": "r²SCAN+rVV10", "program": "dft", "energy_above_hull_meV_per_atom": 36}, "notes_on_the_results": {"notes": ["By their coarse meshes of k-points, the list's energies can be several meV off.", "The magnetic order is undecided, since the lowest states are too close to rank with confidence. One of them has opposed spins and no net moment, and the values are for another.", "This is the lowest state found from seven collinear starts. The list's distances and energies, per U, are from rougher runs with fewer k-points, on the structure relaxed from parallel spins. With the full k-points, and relaxed only where that promised a gain, the best other state lies within 0.1 meV per U of it. The list leaves out further states, from +44 up."]}}